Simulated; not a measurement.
{"formula": "Ca3AlP3", "space_group": "P2_1/c", "property": "band gap", "method": {"name": "HSE06, without phonons or spin–orbit coupling, but for the values that name the coupling", "program": "dft", "known_error": "In our tests on 150 semiconductors to which it gave 1 to 4 eV, HSE06 missed the measured gap by 0.3 eV on average, and was up to about 1 eV too narrow in ionic ones."}, "caution": "The crystal's structure or ground state is in some doubt; see the notes after the results.", "structure": {"cell": {"a": 8.086, "b": 7.235, "c": 11.306, "beta": 99.04}, "sites": [["Ca", "4e", 0.0941, 0.2377, 0.081], ["Ca", "4e", 0.2127, 0.7404, 0.2189], ["Ca", "4e", 0.4021, 0.1815, 0.8817], ["Al", "4e", 0.3194, 0.5814, 0.9615], ["P", "4e", 0.1047, 0.0745, 0.3385], ["P", "4e", 0.2483, 0.6093, 0.4899], ["P", "4e", 0.4324, 0.0702, 0.641]], "relaxed_in": "r²SCAN", "starting_structure": "a calculated one from the Alexandria database"}, "values": {"band_gap_eV": 2.22, "gap_type": "direct", "valence_top_at": "Γ", "conduction_bottom_at": "Γ", "least_direct_gap_eV": 2.22, "band_gap_with_spin_orbit_eV": 2.21}, "ground_state": {"method": "r²SCAN", "program": "dft", "energy_above_hull_meV_per_atom": 12, "band_gap_eV": 1.82, "magnetic_order": "none"}, "notes_on_the_results": {"notes": ["The gap with spin–orbit coupling is HSE06's, less the 0.01 eV that the coupling takes from the gap in r²SCAN on this structure.", "The remaining notes are on the crystal's structure and ground state.", "The crystal lies 12 meV per atom above another structure of this formula, one built by analogy with a form of Ca₃InP₃, in space group Pnma."]}, "run_times": {"this_property": ["HSE06 single point with band energies (28 atoms, 18 k-points, bands at 7 k-points): 28 s on 32 vCPUs (AMD EPYC).", "r²SCAN+SOC single point with band energies (28 atoms, 18 k-points, with a search for the band edges over many further k-points): 39 s on 16 vCPUs (AMD EPYC).", "Together these used 25 vCPU-minutes.", "Of these, the runs added for a study of the band edges with spin–orbit coupling (methods run: r²SCAN+SOC) used 10 vCPU-minutes.", "A calculation may also rest on runs that weren't added for it."]}}